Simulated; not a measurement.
{"formula": "Eu2SiO4(CO3)", "space_group": "P-1", "property": "Bader charges", "method": {"name": "r²SCAN, with Bader's analysis of the density", "program": "our DFT code", "known_error": "In our tests on over 100 crystals, our DFT code's and VASP's mean charges of an element differed by 0.01 e in the median, and by about 0.3 e at most, in perchlorates, where our DFT code's match a calculation with all the electrons."}, "notes": ["Sites are numbered by element in the order of the structure's list, and are given only where an element's atoms differ by 0.05 e or more.", "A Bader charge is not an oxidation state: in a salt it's usually smaller, and in an alloy it also counts how the atoms share the space.", "Our own script averages the atoms' charges, and gives any maximum of the density on a bond between two like atoms of a non-metal or metalloid to those atoms.", "The remaining notes are on the crystal's structure and ground state.", "r²SCAN puts Eu's filled 4f levels too high, which narrows the gap of a compound of divalent Eu or closes it, and its volume can be 5% too small. It also binds trivalent Eu too weakly, by about 0.6 eV for each Eu atom beyond its usual error, in our test against measurement.", "Beside the open 4f shell of trivalent Ce, Eu or Yb, the gap in r²SCAN usually opens at the 4f levels, and was 4 to 8 times too narrow in our tests on five oxides.", "r²SCAN can choose the wrong magnetic order, or give one to a crystal that really has none."], "caution": "The crystal's structure or ground state is in some doubt; see the notes after the results.", "values": {"mean_charges_e": {"Eu": 2.19, "Si": 3.3, "C": 2.4, "O": -1.44}, "charges_of_unlike_sites_e": {"O1": -1.54, "O2": -1.3, "O3": -1.54, "O4": -1.31, "O5": -1.54, "O6": -1.55, "O7": -1.31}, "mean_basin_volumes_Å3": {"Eu": 14.8, "Si": 2.8, "C": 2.7, "O": 13.8}}, "structure": {"cell": {"a": 6.561, "b": 6.647, "c": 6.797, "alpha": 94.69, "beta": 116.81, "gamma": 91.89}, "sites": [["Eu", "2i", 0.2264, 0.3503, 0.301], ["Eu", "2i", 0.2478, 0.0905, 0.7953], ["Si", "2i", 0.2436, 0.8487, 0.2651], ["C", "2i", 0.3124, 0.593, 0.7666], ["O", "2i", 0.0044, 0.2604, 0.9193], ["O", "2i", 0.1676, 0.7226, 0.7523], ["O", "2i", 0.1669, 0.0214, 0.4036], ["O", "2i", 0.235, 0.414, 0.6633], ["O", "2i", 0.3875, 0.6798, 0.4185], ["O", "2i", 0.3812, 0.9674, 0.1558], ["O", "2i", 0.4731, 0.3594, 0.1222]], "relaxed_in": "r²SCAN", "starting_structure": "a guess, made by putting other elements into another crystal's structure, and relaxing or resizing it with learned potentials"}, "ground_state": {"method": "r²SCAN", "program": "our DFT code", "energy_above_hull_meV_per_atom": 0, "magnetic_order": "ferromagnetic"}, "notes_on_the_results": {"notes": ["The remaining notes are on the crystal's structure and ground state.", "Its Eu has a moment of about 6 μB, which marks it as trivalent, or nearly so. The real trivalent ion has no moment in its ground state, since its orbital moment, which is left out here, cancels its spin. r²SCAN also puts its one empty majority-spin 4f level at or just above the Fermi level, which closes any real gap or makes it far too narrow."]}, "run_times": {"this_property": ["Our DFT code, r²SCAN single point with Bader charges (22 atoms, 168 k-points, spin-polarised): 3.2 min on 16 vCPUs (Intel Xeon)."]}}